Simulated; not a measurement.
{"formula": "Mg15Ga", "space_group": "P-6m2", "property": "electric field gradients and quadrupole couplings", "method": {"name": "r²SCAN", "program": "dft", "known_error": "In our tests on 74 crystals, 83 quadrupole couplings of various elements lay typically 10% from the measured ones, and within 25% four times in five, though small ones can be far off."}, "notes": ["The gradients are for atoms at rest. Vzz is the tensor's principal value of largest size. A coupling is the size of eQVzz/h, for the isotope's tabulated quadrupole moment Q (Stone, IAEA, INDC(NDS)-0833, 2021). A site's number counts its element's sites in the structure's order."], "caution": "Some of these results are doubtful; see the notes after them.", "values": {"sites": {"Mg1": {"Vzz_1e21_V_per_m2": -0.06, "asymmetry": 0.0, "isotope": "25Mg", "quadrupole_coupling_size_MHz": 0.3, "highest_NQR_line_MHz": 0.09}, "Mg2": {"Vzz_1e21_V_per_m2": 0.01}, "Mg3": {"Vzz_1e21_V_per_m2": 0.11, "asymmetry": 0.99, "isotope": "25Mg", "quadrupole_coupling_size_MHz": 0.517, "highest_NQR_line_MHz": 0.137}, "Mg4": {"Vzz_1e21_V_per_m2": 0.44, "asymmetry": 0.05, "isotope": "25Mg", "quadrupole_coupling_size_MHz": 2.1, "highest_NQR_line_MHz": 0.629}, "Mg5": {"Vzz_1e21_V_per_m2": 0.22, "asymmetry": 0.15, "isotope": "25Mg", "quadrupole_coupling_size_MHz": 1.08, "highest_NQR_line_MHz": 0.323}, "Ga": {"Vzz_1e21_V_per_m2": 0.17, "asymmetry": 0.0, "Vzz_axis": "along c", "isotope": "69Ga", "quadrupole_coupling_size_MHz": 0.718, "highest_NQR_line_MHz": 0.359}}}, "structure": {"cell": {"a": 6.313, "c": 10.197}, "sites": [["Mg", "1a", 0, 0, 0], ["Mg", "2h", "1/3", "2/3", 0.2481], ["Mg", "3j", 0.5011, 0.4989, 0], ["Mg", "3k", 0.4984, 0.5016, 0.5], ["Mg", "6n", 0.8348, 0.1652, 0.2552], ["Ga", "1b", 0, 0, 0.5]], "relaxed_in": "r²SCAN", "starting_structure": "a calculated one from the Materials Project"}, "ground_state": {"method": "r²SCAN", "program": "dft", "energy_above_hull_meV_per_atom": 18, "magnetic_order": "none"}, "notes_on_the_results": {"notes": ["By Löwdin's projections, Ga's p orbital along the axis of Vzz holds 1.21 electrons, and the two across it 1.19 each on average. These counts move charge from anions to cations, so they compare only between sites with like neighbours, and to about 0.03 electron. In our tests an imbalance of under 0.2 electron followed the gradient poorly.", "At Mg1, Mg2, Mg3, Mg4 and Mg5, a coarser mesh of k-points may change the gradient by up to a quarter, or by 0.04 × 10²¹ V/m² where it is small.", "At Mg2 the asymmetry comes out as 0.00, and 25Mg's coupling and highest NQR line as 0.03 and 0.009 MHz. Only Vzz is given as a value, and it shows only that the gradient is near zero, since in a metal so small a one may be mostly the k-mesh's noise.", "Where the asymmetry is near 1, Vzz's sign and axis say little."]}, "run_times": {"this_property": ["r²SCAN single point with electric field gradients (16 atoms, 700 k-points): 15 s on 16 vCPUs (AMD EPYC).", "r²SCAN single point with electric field gradients (16 atoms, 320 k-points): 26 s on 4 vCPUs (AMD EPYC).", "r²SCAN single point (16 atoms, 847 k-points): 19 s on 16 vCPUs (AMD EPYC).", "Together these used 11 vCPU-minutes."]}}